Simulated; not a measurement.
{"series": "cyclo[CCH(O)CH2CH2CCHCH2CH]*, on the clean faces of conductors", "what_changes": "the face", "about": "These values are gathered from the members' own records, and the series may have further members that aren't given here. A pair of members is compared in the methods that have both. The methods disagree on it if two put it in opposite orders, each by more than any stated margin, and it's otherwise too close to tell if one is within that margin. Signs are counted likewise. A percentage is null where the mean size is within the margin. Agreement between methods doesn't show that they're right.", "quantities": [{"quantity": "the energy of H2O(g) + 8 CH4(g) → cyclo[CCH(O)CH2CH2CCHCH2CH]* + 12.5 H2(g), in eV", "methods_and_checks": ["Plane-wave PAW DFT. rev-vdW-DF2 made the structures and vibrations, from starts that learned potentials proposed, and r²SCAN+rVV10, optB88-vdW and RPBE are single points on those structures. optB88-vdW is close kin to rev-vdW-DF2, so their agreement shows little, and RPBE has no dispersion, so it binds large fragments too weakly. A star marks what is adsorbed. Each fragment is alone in its cell on a clean face, where a film that grows is crowded and rough. Energies are electronic, with no zero-point energy unless they say so. Against 9 binding energies of H, O and small molecules on Ru, Rh and Ir, derived from measurements, the mean absolute error was 0.33 eV (29% of the mean size) in rev-vdW-DF2, 0.49 (43%) in r²SCAN+rVV10, 0.33 (29%) in optB88-vdW and 0.29 (25%) in RPBE. In rev-vdW-DF2, all of them were too strong. RPBE's error is mostly that of NH₃ and two alkanes, which it binds too weakly or not at all. In rev-vdW-DF2, 7 differences between them of over 0.2 eV (0.61 on average) were 25% off, and 100% had the right sign. So rev-vdW-DF2 missed our pass mark (0.2 eV and 25%, with differences under 50% off and 85% right in sign). Trends between faces are barely tested. No measured case had a halogen, a precursor or a large ligand, or was on Mo or a compound."], "members": [{"member": "Ir(111)", "rev-vdW-DF2": 6.59, "r²SCAN+rVV10": 7.33, "optB88-vdW": 6.71, "RPBE": 10.14}, {"member": "Rh(111)", "rev-vdW-DF2": 7.22, "r²SCAN+rVV10": 7.99, "optB88-vdW": 7.28, "RPBE": 10.74}, {"member": "Rh(211)", "rev-vdW-DF2": 6.88, "r²SCAN+rVV10": 7.59, "optB88-vdW": 6.96, "RPBE": 10.57}, {"member": "Ru(0001)", "rev-vdW-DF2": 7.06, "r²SCAN+rVV10": 8.0, "optB88-vdW": 7.15, "RPBE": 10.61}], "agreement": {"margin": 0.05, "all methods but RPBE": {"on_each_member's_sign": {"agree": 4, "disagree": 0}, "on_each_pair's_order": {"agree": 5, "disagree": 0, "too_close_to_tell": 1}}, "all methods": {"on_each_member's_sign": {"agree": 4, "disagree": 0}, "on_each_pair's_order": {"agree": 4, "disagree": 0, "too_close_to_tell": 2}}, "r²SCAN+rVV10 against rev-vdW-DF2": {"on_each_member's_sign": {"agree": 4, "disagree": 0}, "on_each_pair's_order": {"agree": 5, "disagree": 0, "too_close_to_tell": 1}, "mean_difference": 0.79, "mean_absolute_difference_as_percent_of_the_mean_size": 11.4, "mean_absolute_difference_in_changes_between_members_as_percent_of_their_mean_size": 34.8}, "optB88-vdW against rev-vdW-DF2": {"on_each_member's_sign": {"agree": 4, "disagree": 0}, "on_each_pair's_order": {"agree": 6, "disagree": 0}, "mean_difference": 0.0875, "mean_absolute_difference_as_percent_of_the_mean_size": 1.3, "mean_absolute_difference_in_changes_between_members_as_percent_of_their_mean_size": 9.2}, "RPBE against rev-vdW-DF2": {"on_each_member's_sign": {"agree": 4, "disagree": 0}, "on_each_pair's_order": {"agree": 5, "disagree": 0, "too_close_to_tell": 1}, "mean_difference": 3.58, "mean_absolute_difference_as_percent_of_the_mean_size": 51.6, "mean_absolute_difference_in_changes_between_members_as_percent_of_their_mean_size": 24.6}}}]}